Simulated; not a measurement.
{"film": "amorphous In–Zn oxide (In:Zn = 1:1)", "defect": "an oxygen vacancy", "method": "Plane-wave PAW DFT in VASP 6.6.1, with the potentials In_d, Ga_d_GW, Zn, O and H, at 450 eV, in a periodic amorphous cell of about 72 metal atoms, made self-consistent at the one k-point (¼, ¼, ¼). Each run begins with a rough one in PBEsol, which in a charged cell gives a BRMIX warning, as it starts from neutral atoms. Every run is a single point at a structure that r²SCAN relaxed in our DFT code, in a cell that a learned potential had quenched. A defect's structure is a minimum from a search about one site. It needn't be the lowest there, nor its charge the stable one. The cell has one defect for about 100 O, and a uniform background cancels any charge. Its O are matched to the perfect film's by the least movement, which also names any vacant site, and a distance from the defect is from the nearest of that site and its H. The O K edge is the absorption of X-rays by one O's 1s electron, in the dipole approximation, as the mean of three polarisations. The cell is made self-consistent, without spin, with a whole 1s electron or half of one taken from that O and from the cell, in the meta-GGA r²SCAN or LAK. With that density held, the empty levels are found at four special k-points. A line's energy is its level, plus the cost in total energy of the whole hole in the same functional, plus one constant for each method, which puts crystalline ZnO's highest peak at 537.6 eV, the median of seven published spectra, which span 1.1 eV. Lines are Gaussians, 1 eV wide at half height, and there are no vibrations or excitations of a second electron. Everything is for 528 to 548 eV. The edge is where the cross-section first reaches 0.25 Mb, the mean energy is weighted by it, and a peak is a maximum that stands out by 3% of the highest. An initial-state shift is the depth of r²SCAN's 1s level with no hole, less the mean in the perfect cell. For that, the levels of the half of the atoms that lie furthest from the defect are aligned with the perfect cell's. The O is the hydroxyl's, or at a vacancy the one within 4 Å whose level the vacancy changes most, up or down. It's compared with the O at the same site of the perfect film. A film's spectrum would be the mean over all its O. The initial-state shifts aren't corrected for the charged defect's periodic images or background. In, Ga and Zn count as bonded to O within 2.65, 2.35 and 2.5 Å, and to H within 2.45, 2.2 and 2.25, and H to O within 1.3.", "film's_making": "The film is modelled by 7 cubic, periodic and stoichiometric cells of 162 atoms, with no surface and no hydrogen of their own. A learned potential cooled each from a melt, at 10 K/ps from 1,900 to 700 K, at no pressure. 5 more of this film's cells were dropped for beginning to crystallise. r²SCAN relaxed the cells to zero pressure, though a cube keeps a shear stress of about 1 GPa, and aged them: it put a vacancy (neutral, and +2) or a proton at each O, or a hydride beside each metal atom, relaxed, undid that and relaxed again, and kept any form that was over 0.04 eV lower with no O–O or metal–metal bond. A wider search can still find lower ones. A sputtered or ALD film isn't made so, and its structure may differ.", "known_errors": "At three sites in r²SCAN with a whole hole, a 3×3×3 mesh in place of the four k-points changed the cross-section by 1% on average, and moved the edge and peaks by at most 0.1 eV, though a faint peak can come or go. No larger cell was tried, and no second code has repeated a spectrum.", "lab_check": "Six measured peaks of crystalline β-Ga₂O₃, In₂O₃ and Mg(OH)₂ were compared with our nearest ones. On the scale that we had fixed beforehand, from the highest peaks of ZnO and MgO, r²SCAN's with a whole hole were 1.0 eV off on average, or 30% of the peaks' spacing, which misses our bar of 15%. That matched different peaks of MgO, so after seeing the spectra we set the scale here on ZnO alone. On it the miss is 0.5 eV (15%) with a whole hole in either functional, which is no fresh test. Half a hole does as well on the oxides, but gives no separate first peak in the hydroxide. The heights weren't checked, and we found no measured spectrum of a film like these or of a defect.", "series": "O K edges: oxygen vacancies in amorphous In–Zn oxide (In:Zn = 1:1)", "cell": {"name": "cell 3, site 139", "atoms_with_no_defect": "In36 Zn36 O90", "side_Å": 12.68, "film's_density_g/cm³": 6.32}, "charge": "+2", "metals_about_the_vacant_site_in_the_perfect_film": "In3Zn2", "atoms_within_4_Å_of_the_defect_or_described_below,_by_their_numbers_in_this_cell,_xyz_in_Å": "the vacant site: 0.00 0.00 0.00; O 151: 1.38 0.09 0.72; In 23: 1.02 0.80 -1.58; O 155: -0.43 2.01 -0.84; In 17: 0.01 0.78 2.28; Zn 48: -2.05 1.47 0.04; O 114: -0.98 -0.97 2.14; Zn 61: 1.76 -1.74 1.04; In 24: -1.80 -1.98 0.51; O 149: -2.78 -0.27 -0.38; O 144: 0.14 -2.90 0.66; O 123: -0.83 -0.27 -2.91; O 126: -1.99 1.73 2.02; Zn 37: 3.11 0.97 0.98; O 135: 2.82 1.73 -0.88; Zn 60: 0.24 3.42 0.22; O 140: 0.62 2.79 2.08; O 72: 2.11 -0.50 -2.84; In 22: -2.90 -0.99 -2.27; O 73: 2.87 -2.54 -0.41; O 74: -2.26 -2.98 -1.31", "O": "atom 151", "is": "the most changed O within 4 Å", "neighbours_(and_how_many_O_each_metal_has)": "Zn at 1.90 Å (4 O), Zn at 1.96 Å (4 O), In at 2.18 Å (5 O), In at 2.44 Å (6 O)", "from_the_defect_Å": 1.56, "in_the_perfect_film": "Zn at 1.93 Å (4 O), Zn at 1.96 Å (4 O), Zn at 2.01 Å (4 O), In at 2.22 Å (6 O)", "moved_from_there_Å": 1.41, "initial-state_shift_in_r²SCAN_eV": 0.25, "of_which_the_change_from_the_perfect_film_eV": 0.46, "absorption_in_the_perfect_film": {"cross-section_in_Mb_at_every_0.5_eV_from_528_eV": {"r²SCAN, whole hole": "0.00 0.00 0.00 0.00 0.00 0.02 0.04 0.09 0.20 0.39 0.60 0.78 0.88 0.92 0.84 0.81 0.81 0.85 0.97 1.02 0.88 0.73 0.73 0.70 0.64 0.59 0.53 0.46 0.37 0.32 0.31 0.29 0.26 0.25 0.28 0.32 0.31 0.30 0.30 0.31 0.33", "r²SCAN, half a hole": "0.00 0.00 0.00 0.01 0.02 0.04 0.07 0.15 0.26 0.40 0.55 0.69 0.82 0.87 0.87 0.85 0.85 0.96 1.14 1.19 1.03 0.95 0.95 0.92 0.89 0.82 0.71 0.58 0.49 0.44 0.40 0.34 0.30 0.33 0.37 0.37 0.35 0.34 0.34 0.36 0.36", "LAK, whole hole": "0.00 0.00 0.00 0.00 0.01 0.02 0.04 0.10 0.22 0.40 0.62 0.78 0.85 0.87 0.80 0.79 0.79 0.83 0.94 0.98 0.84 0.70 0.69 0.67 0.61 0.57 0.51 0.45 0.37 0.31 0.30 0.28 0.25 0.24 0.28 0.31 0.31 0.30 0.29 0.30 0.33"}, "peaks_in_eV_(and_Mb)": {"r²SCAN, whole hole": "534.4 (0.92), 537.4 (1.03)", "r²SCAN, half a hole": "537.3 (1.21), 545.2 (0.37)", "LAK, whole hole": "534.3 (0.88), 537.4 (0.99)"}, "edge_eV": {"r²SCAN, whole hole": 532.14, "r²SCAN, half a hole": 531.96, "LAK, whole hole": 532.09}, "mean_energy_eV": {"r²SCAN, whole hole": 538.42, "r²SCAN, half a hole": 538.68, "LAK, whole hole": 538.39}}, "absorption_with_the_defect": {"cross-section_in_Mb_at_every_0.5_eV_from_528_eV": {"r²SCAN, whole hole": "0.00 0.00 0.00 0.00 0.00 0.02 0.06 0.18 0.45 0.83 1.07 1.02 0.83 0.73 0.66 0.62 0.63 0.64 0.72 0.78 0.76 0.64 0.58 0.54 0.51 0.50 0.45 0.42 0.44 0.43 0.39 0.35 0.33 0.31 0.32 0.34 0.34 0.36 0.36 0.37 0.39", "r²SCAN, half a hole": "0.00 0.00 0.00 0.00 0.01 0.04 0.11 0.24 0.47 0.81 1.14 1.11 0.93 0.81 0.71 0.68 0.67 0.77 0.95 1.01 0.88 0.77 0.72 0.70 0.70 0.62 0.54 0.54 0.54 0.51 0.46 0.42 0.38 0.37 0.37 0.39 0.41 0.41 0.41 0.43 0.41", "LAK, whole hole": "0.00 0.00 0.00 0.00 0.00 0.02 0.08 0.23 0.54 0.89 1.04 0.94 0.78 0.71 0.64 0.59 0.61 0.63 0.69 0.74 0.71 0.61 0.55 0.52 0.49 0.49 0.44 0.41 0.43 0.42 0.37 0.34 0.31 0.30 0.31 0.33 0.34 0.36 0.36 0.37 0.38"}, "peaks_in_eV_(and_Mb)": {"r²SCAN, whole hole": "533.1 (1.08), 537.6 (0.79)", "r²SCAN, half a hole": "533.2 (1.17), 537.4 (1.02)", "LAK, whole hole": "533.0 (1.04), 537.6 (0.74)"}, "edge_eV": {"r²SCAN, whole hole": 531.66, "r²SCAN, half a hole": 531.54, "LAK, whole hole": 531.54}, "mean_energy_eV": {"r²SCAN, whole hole": 538.34, "r²SCAN, half a hole": 538.45, "LAK, whole hole": 538.28}}, "change_from_the_perfect_film_eV": {"edge": {"r²SCAN, whole hole": -0.48, "r²SCAN, half a hole": -0.42, "LAK, whole hole": -0.55}, "mean energy": {"r²SCAN, whole hole": -0.07, "r²SCAN, half a hole": -0.23, "LAK, whole hole": -0.11}}, "run_times": ["r²SCAN ground state, with core levels and field gradients, in VASP, 2 runs (161 to 162 atoms): 647 to 806 s each on 16 vCPUs (AMD EPYC, Intel Xeon).", "r²SCAN single point with a core hole, and its absorption at that density, in VASP, 2 runs (161 to 162 atoms): 1,223 to 1,991 s each on 16 vCPUs (AMD EPYC).", "r²SCAN single point with half a core hole, and its absorption at that density, in VASP, 2 runs (161 to 162 atoms): 1,492 to 2,602 s each on 16 vCPUs (Intel Xeon).", "LAK single point with a core hole, and its absorption at that density, in VASP, 2 runs (161 to 162 atoms): 2,087 to 2,367 s each on 16 vCPUs (AMD EPYC).", "LAK ground state, with core levels and field gradients, in VASP, 2 runs (161 to 162 atoms): 721 to 970 s each on 16 vCPUs (Intel Xeon)."]}